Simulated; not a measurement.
{"title": "A matched pair for the selective deposition of HfO₂: HfCp(NMe₂)₃, with no inhibitor, on Cu(111) and on fluorinated HfO₂", "precursor": "HfCp(NMe₂)₃ [(cyclopentadienyl)tris(dimethylamido)hafnium]", "series": ["Selective deposition: each precursor, with no inhibitor, on two surfaces. The first is bare Cu(111), and the second is amorphous HfO₂ with 6.7 F per nm²", "Selective deposition: HfCp(NMe₂)₃ [(cyclopentadienyl)tris(dimethylamido)hafnium], with no inhibitor, on two surfaces. The first is bare Cu(111), and the second is each member in turn"], "method": "Plane-wave PAW DFT, on periodic slabs. Learned potentials quenched any glass and proposed the poses and paths, and r²SCAN+rVV10 refined the lowest, so it gives the structures, bond lengths and charges. The other functionals' energies are single points on those structures, with hybrids only where the slab has a gap. A lower pose or path may exist, and only a few sorts of first reaction were searched.", "known_errors": "Such calculations failed our test of whether they predict a measured selectivity. A kinetic rule, which we fixed beforehand, turned their energies into a call of growth on one surface, on the other, or with no selectivity. It was right for 22 of 50 published cases (44%), where always saying “no selectivity” is right for 25. Of the 25 selective cases it got 6 and had 3 backwards, and it called 9 of the other 25 selective. Where all the functionals agreed it was right for 19 of 38. On 24 further cases it got 11, as does that same guess. This tests the slabs, the energies and that rule together, and says nothing of any one energy's accuracy. The simpler comparisons of rates that are given here weren't tested themselves, and neither they nor the methods' agreement should be read as a forecast of whether or where a film grows. Each surface is one small, ideal patch, which is taken to stay as it is. A rate is that of the most reactive site that was found, however scarce, so a face with few such sites can seem as reactive as one with many. Steps, grain boundaries, dirt, later reactions, the precursor's decomposition in the gas and the growth of nuclei are left out, so a ratio of first steps' rates isn't a film's selectivity. This method's transition states missed our check against measurements: r²SCAN+rVV10 put 18 of 19, mostly of small molecules on silicon and metals, lower against the gas than experiments do, and was off by 0.38 eV on average (76% of their mean size, or 3.7 decades in a rate at 250 °C), and rev-vdW-DF2 by 0.30 eV (59%). A second check judged r²SCAN+rVV10's mean errors by pass marks that we fixed beforehand. Its measurements are mostly of small molecules, and its desorptions mostly of weakly bound ones, near 200 K. The 55 free-energy barriers to desorption from metals were 22% off, mostly too high, which passes, but is no better than guessing one value for all (rev-vdW-DF2 was 30% off, mostly too low, and misses). Without Au and Ag r²SCAN+rVV10's error is 32%, which would miss. The 31 on bare oxides and graphite were 18% off, which passes (rev-vdW-DF2 was 29% off, and misses). The 20 prefactors of desorption were 1.5 decades off, mostly too high, which only just passes, but is no better than guessing one value for all. The 16 free-energy barriers to a first reaction on metals were 26% off, mostly too low, which misses (rev-vdW-DF2 was 26% off, mostly too low, and misses). The 14 free-energy barriers to a layer's decomposition on metals were 51% off, mostly too high, which misses, and is no better than guessing one value for all (rev-vdW-DF2 was 50% off, and misses). The worst was four times too high, in a perfect layer that left its fragments no free site, and 3 more layers gave no value. The 10 chances that a precursor reacts at a collision were 4.2 decades off, too high in 8, which misses, and is no better than guessing one value for all (rev-vdW-DF2 was 4.0 decades off, too high in 8, and misses). About half of those references are our estimates from the dose that saturates a face, whereas the calculation is for its best site. The 12 chances that H₂ or CH₄ reacts at a collision with a metal were 1.6 decades off, too high in 12, which passes (rev-vdW-DF2 was 1.0 decades off, too high in 10, and passes). The 43 full layers' densities were 27% off, which misses. On metals the outcome was right for 42 of 43 molecules that react on heating, and 18 of 27 that leave whole, which misses. Another 5 of its slowest cases hadn't ended. No rate was checked for a precursor of Mo, Ru or Hf, on a native oxide, or for any precursor on a layer. The fluorinated HfO₂ slab isn't in its lowest form. The values here count from the slab as it was prepared, unless they say otherwise.", "definitions": "Energies are electronic ones, in eV, with no zero-point term. A binding energy, a top and a reaction energy count from the surface and the molecule apart, and are negative where they lie lower. A reaction's top is its highest saddle, or what stands in for one, and its products may lie higher still. Its barrier is that top above the whole molecule's bound state, as it's given. No barrier was searched between that state and the gas or a path's start, so the desorption barrier is taken as the binding's size. A reaction's values are those of the site where its path was followed, and its product may lie lower at another. A table of the fastest reaction's rates takes each method's own fastest at each temperature. A star marks what is bound to the surface, and ·H a molecule or ligand that has taken up a hydrogen.", "rates": {"about": "Rates are by transition-state theory, from each named method's energies on r²SCAN+rVV10's structures, with a value for each temperature. The spread is the range of the methods' logarithms. rev-vdW-DF2 and optB88-vdW are close kin, so their agreement shows little. Gases are ideal, with their translation, rigid rotation, symmetry number and spin. Calculated vibrations are r²SCAN+rVV10's harmonic ones, of the whole molecule and of the surface's light atoms that it engages. A small imaginary one counts as real, and any under 50 cm⁻¹ is raised to that. Estimated vibrations come from a rule of ours, which turns a gas's rigid motions into soft vibrations and is fitted to calculated ones, so their prefactors are only typical ones. On 919 calculated states, most of them outside that fit, it misses the free energy's thermal part by 12% on average (about 13-fold in a rate at 280 °C), and by far more with bulky ligands, so it's shifted to match a like calculated state where there is one. Every site is taken to cover 0.2 nm², to match the calculated one, to ignore its neighbours and to trap each molecule that strikes it while it's empty. Desorption follows from that by detailed balance. “At once” marks a constant over kT/h, about 10¹³ s⁻¹, where this theory fails and no spread is given. A reaction's rate is how fast an unreacted site is converted for good, if that were its only reaction. A product can fall back until its by-product leaves, or until a further step uses it up, which is assumed to take a second. Only the time that a site spends unreacted is counted, so a rate can exceed that step's. A reaction with no barrier, whose product lies below the bound molecule, is taken straight from the gas, with no wait as that molecule, so its rate is an upper limit. An H atom that splits off an arriving molecule on a metal is assumed not to return. The rate includes the wait for a molecule, so it can't exceed the collisions, and methods that all reach that limit may still differ on the barrier. Tunnelling, other conformers and a weakly bound molecule's free gliding are left out, so the spread isn't the whole error. These are single steps on an ideal face, and not rates of growth.", "celsius": [150, 250, 350], "pressures_Pa": {"precursor": 10}}, "surfaces": {"Cu(111)": {"is": "bare Cu(111)", "work_function_eV": {"r²SCAN+rVV10": 4.93}}, "fluorinated HfO₂": {"is": "amorphous HfO₂ with 6.7 F per nm²", "note": "This is one patch of 1.2 nm² of one glass, whose sites differ from each other and from other patches'.", "slab's_band_edges_from_the_vacuum_eV": {"r²SCAN+rVV10": {"highest_filled": -7.09, "lowest_empty": -2.74}, "HSE06-D3(BJ)": {"highest_filled": -7.78, "lowest_empty": -2.34}}}}, "precursor_on_the_clean_surfaces": {"Cu(111)": {"cell": "0.88 nm², 64 atoms before the gas, 4×4 k-points and 510 eV", "doubts": ["Some of these results are doubtful; see the notes after them."], "whole_molecule": {"held_by": "3 bonds between its N and the face's Cu and 3 bonds between its Hf and the face's Cu", "shortest_distances_Å": {"its N to the face's Cu": 2.24, "its Hf to the face's Cu": 3.09}, "its_most_stretched_bond": "Hf–N, by 4%", "bader_charge_of_the_bound_molecule_e": 0.0, "binding_energy_eV": {"r²SCAN+rVV10": -1.37, "rev-vdW-DF2": -0.8, "optB88-vdW": -1.01, "spread": "0.57 eV (42%)"}, "vibrations": "calculated", "desorption": {"log10_prefactor_per_second_at_250_C": 21.4, "log10_rate_constant_per_second": {"r²SCAN+rVV10": [5.9, 8.9, 10.8], "rev-vdW-DF2": [12.6, "at once", "at once"], "optB88-vdW": [10.1, 12.3, "at once"], "spread": [6.7, null, null]}}}, "fastest_reaction_by_r²SCAN+rVV10_at_250_C": {"equation": "HfCp(NMe₂)₃ → C₁₁H₂₂HfN₃* + H*, by C–H scission", "doubts": ["Some of these results are doubtful; see the notes after them."], "sort": "scission of one of its C–H bonds", "lengths_at_its_top_Å": {"C–H, parting": 1.83}, "bader_charge_of_the_gas's_atoms_at_its_end_e": 0.03, "barrier_eV": {"r²SCAN+rVV10": 0.72, "rev-vdW-DF2": 0.46, "optB88-vdW": 0.47, "spread": "0.26 eV (36%)"}, "top_eV": {"r²SCAN+rVV10": -0.64, "rev-vdW-DF2": -0.34, "optB88-vdW": -0.53, "spread": "0.30 eV (47%)"}, "reaction_energy_eV": {"r²SCAN+rVV10": -0.87, "rev-vdW-DF2": -0.5, "optB88-vdW": -0.7, "spread": "0.37 eV (43%)"}, "vibrations": "calculated", "log10_prefactor_per_second_at_250_C": 15.0, "notes_on_the_results": {"doubts": ["By r²SCAN+rVV10 at 250 °C its H could return within a second, so its rate holds only if that H is carried off."]}}, "log10_rate_of_the_fastest_reaction_per_site_per_second": {"r²SCAN+rVV10": [4.1, 3.9, 3.3], "rev-vdW-DF2": [2.5, 1.6, 0.9], "optB88-vdW": [4.0, 3.3, 2.5], "spread": [1.6, 2.3, 2.4]}, "other_reactions": [{"equation": "HfCp(NMe₂)₃ → Hf(C₅H₅)(NMe₂)₂* + NMe₂*", "doubts": ["Some of these results are doubtful; see the notes after them."], "r²SCAN+rVV10": {"top_eV": -0.77, "reaction_energy_eV": -1.3}, "notes_on_the_results": {"doubts": ["At 250 °C its product mostly falls back.", "On its path the molecule comes near its periodic image, so the values include that contact."]}}, {"equation": "HfCp(NMe₂)₃ → Hf(NMe₂)₃* + C₅H₅*", "doubts": ["Some of these results are doubtful; see the notes after them."], "r²SCAN+rVV10": {"top_eV": -0.23, "reaction_energy_eV": -1.75}, "notes_on_the_results": {"doubts": ["Another proposed path, which might be lower, came to nothing in DFT.", "On its path the molecule comes near its periodic image, so the values include that contact.", "Its reaction energy is that of a lower form of the product, to which no way was calculated."]}}], "notes_on_the_results": {"doubts": ["The bound molecule comes within 2.3 Å of its periodic image, so its energy includes that contact."]}}, "fluorinated HfO₂": {"cell": "1.19 nm², 97 atoms before the gas, 1×1 k-points and 570 eV", "whole_molecule": {"held_by": "1 bond between its Hf and the face's F and 2 bonds between its N and the face's Hf", "shortest_distances_Å": {"its Hf to the face's F": 2.24, "its N to the face's Hf": 2.45}, "its_most_stretched_bond": "Hf–N, by 10%", "bader_charge_of_the_bound_molecule_e": 0.2, "binding_energy_eV": {"r²SCAN+rVV10": -2.39, "rev-vdW-DF2": -1.76, "optB88-vdW": -2.21, "HSE06-D3(BJ)": -2.43, "ωB97M-V": -2.56, "spread": "0.80 eV (33%)"}, "vibrations": "calculated", "desorption": {"log10_prefactor_per_second_at_250_C": 23.1, "log10_rate_constant_per_second": {"r²SCAN+rVV10": [-3.1, 1.9, 5.3], "rev-vdW-DF2": [4.4, 8.0, 10.4], "optB88-vdW": [-1.0, 3.6, 6.7], "HSE06-D3(BJ)": [-3.7, 1.5, 4.9], "ωB97M-V": [-5.2, 0.3, 3.9], "spread": [9.6, 7.7, 6.5]}}}, "fastest_reaction_by_r²SCAN+rVV10_at_250_C": {"equation": "HfCp(NMe₂)₃ → Hf(C₅H₅)(NMe₂)₂* + NMe₂*", "doubts": ["Some of these results are doubtful; see the notes after them."], "sort": "scission of its Hf–NMe₂ bond", "bader_charge_of_the_gas's_atoms_at_its_end_e": 0.26, "reaction_energy_eV": {"r²SCAN+rVV10": -2.5, "rev-vdW-DF2": -1.97, "optB88-vdW": -2.41, "HSE06-D3(BJ)": -2.61, "ωB97M-V": -2.62, "spread": "0.65 eV (26%)"}, "vibrations": "calculated", "notes_on_the_results": {"doubts": ["No barrier was found on the path to its product, so its rate is an upper limit.", "Its path starts from a shallow minimum 0.99 eV above the bound molecule in r²SCAN+rVV10, so a molecule that has settled needs at least that much.", "Its reaction energy is that of a lower form of the product, to which no way was calculated."]}}, "log10_rate_of_the_fastest_reaction_per_site_per_second": {"r²SCAN+rVV10": [4.1, 4.1, 4.0], "rev-vdW-DF2": [4.1, 3.7, 2.6], "optB88-vdW": [4.1, 4.0, 4.0], "HSE06-D3(BJ)": [4.1, 4.1, 4.0], "ωB97M-V": [4.1, 4.1, 4.0], "spread": [0.0, 0.4, 1.4]}, "other_reactions": [{"equation": "F* + HfCp(NMe₂)₃ → NMe₂* + Hf(C₅H₅)F(NMe₂)₂", "doubts": ["Some of these results are doubtful; see the notes after them."], "r²SCAN+rVV10": {"top_eV": -1.25, "reaction_energy_with_the_by_product_in_the_gas_eV": -0.23}, "notes_on_the_results": {"doubts": ["Its saddle is very loose, or another motion's."]}}]}}, "comparison": {"about": "These are calculated steps on ideal slabs, and no forecast of whether or where a film grows, even where the methods agree. A rule that we built on such steps called 22 of 50 published cases of selective deposition rightly (44%), where always saying “no selectivity” gets 25. What follows comes from the same states as the rates above. The precursor's uptake is how often an empty site gains it for at least a second. Where the bound molecule stays that long, every collision is assumed to count, less any that a calculated saddle before that state turns back. Otherwise it's the collisions times the chance of its likeliest reaction that leaves its central atom there. It has a range where a product can fall back or carry that atom off, or where the whole molecule, if it ignored its neighbours, would fill most sites but leaves within a second, as the further step that uses that state up takes a second or no time. Where r²SCAN+rVV10 has a by-product leave within that second, its calculated exit is the further step, and gives no range.", "log10_of_the_precursor's_uptake_on_Cu(111)_over_that_on_fluorinated HfO₂": {"r²SCAN+rVV10": [0.0, -0.1, "-0.8 to 1.0"], "rev-vdW-DF2": [-1.5, "-2.5 to 0.8", "-3.1 to 2.9"], "optB88-vdW": [-0.1, -0.7, "-1.6 to 0.9"], "spread": [1.5, 2.4, 2.3]}, "at_250_C": "By r²SCAN+rVV10, on Cu(111) the precursor is taken up by reacting (HfCp(NMe₂)₃ → C₁₁H₂₂HfN₃* + H*, by C–H scission), at about 10^4 s⁻¹. On Cu(111) that holds only if the H that it loses doesn't return, which is unlikely unless it reacts further, as the step is uphill in free energy even with that H gone as H₂. On fluorinated HfO₂ the precursor is taken up by reacting (HfCp(NMe₂)₃ → Hf(C₅H₅)(NMe₂)₂* + NMe₂*), at about 10^4 s⁻¹. On fluorinated HfO₂ DFT didn't search for a barrier on the way to that path's start, so the rate may be too high. On fluorinated HfO₂ the precursor also reacts and leaves again (F* + HfCp(NMe₂)₃ → NMe₂* + Hf(C₅H₅)F(NMe₂)₂), at about 10^4 s⁻¹, which doesn't deposit its central atom but changes the face. Its calculated uptake is within tenfold on the two by r²SCAN+rVV10 and optB88-vdW, but left undecided between the two by rev-vdW-DF2. It's over 1 s⁻¹ on both by all 3 methods."}, "run_times": {"about": "Measured hours of all the calculations that this pair draws on, most of which other records share. A card is a GPU.", "programs": ["dft", "dft", "PET-MAD-S 1.6.0", "dft-python", "simple-dftd3 1.7"], "r²SCAN+rVV10": {"core_hours": 1234.8}, "rev-vdW-DF2": {"core_hours": 50.25}, "optB88-vdW": {"core_hours": 47.48}, "HSE06-D3(BJ)": {"core_hours": 68.39, "card_hours": 0.01}, "ωB97M-V": {"core_hours": 126.02, "card_hours": 0.01}, "searches, and other runs": {"core_hours": 232.96, "card_hours": 0.09}}}